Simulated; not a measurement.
{"formula": "Rb2PaI5Br", "space_group": "I4mm", "property": "altermagnetism and spin splitting", "method": {"name": "r²SCAN+rVV10", "program": "dft", "known_error": "Its classing of a given order agreed with a second analysis for all 137 antiferromagnets in our tests, so it is as sure as the calculated order and structure."}, "notes": ["In the calculated order, spins are opposed in half of the Pa–Pa pairs at 8.18 Å and in all at 8.37 Å. The real crystal's pattern can be another.", "The values leave out spin–orbit coupling.", "The remaining notes are on the crystal's structure and ground state.", "Few compounds of Pa have been made, so a missing competing phase is likelier than usual.", "A partly filled 5f shell has several states in r²SCAN, and a calculation can end in one that is up to 0.1 eV per atom above the lowest, with another gap and another ranking of the magnetic orders.", "The moments on protactinium are the spins alone, without the orbital moment, which opposes the spin and is usually as large or larger. The real moments on protactinium, and their order, may be quite different, or they may vanish.", "r²SCAN puts the filled 5f levels of protactinium too high and the empty ones too low, so the real gap may be much wider than r²SCAN's, as it was by 1.5 to 2 eV in our tests of three dioxides.", "With spin–orbit coupling a gap in r²SCAN+rVV10 is usually too narrow, so it needn't be nearer the real one than the gap without.", "r²SCAN+rVV10 can choose the wrong magnetic order, or give one to a crystal that really has none."], "structure": {"cell": {"a": 8.367, "c": 11.305}, "sites": [["Rb", "4b", 0, 0.5, 0], ["Pa", "2a", 0, 0, 0.2541], ["I", "2a", 0, 0, 0.9889], ["I", "8c", 0.2444, 0.2444, 0.7472], ["Br", "2a", 0, 0, 0.4987]], "relaxed_in": "r²SCAN+rVV10", "starting_structure": "a calculated one from the Alexandria database"}, "values": {"is_altermagnet": false, "largest_spin_moment_within_a_sphere_μB": 0.98}, "ground_state": {"method": "r²SCAN+rVV10", "program": "dft", "energy_above_hull_meV_per_atom": 25, "magnetic_order": "antiferromagnetic"}, "notes_on_the_results": {"notes": ["It isn't an altermagnet, since a translation takes one spin's atoms to the other's, which makes the two spins' bands the same at every k-point. None of the orders that were searched is one.", "The remaining notes are on the crystal's structure and ground state.", "The spins lie 8.2 Å or more apart and hardly couple, so they would be paramagnetic at all but the lowest temperatures."]}}